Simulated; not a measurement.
{"formula": "NbV2Ru", "space_group": "P4/mmm", "property": "relaxed structure and formation energy", "method": {"name": "r²SCAN", "program": "dft", "known_error": "On alloys and other crystals with few anions or none in our tests, it missed measured formation enthalpies by 0.05 eV per atom and volumes by 1.5% on average. Its competing phases and elements may have used any of our builds. Put on one zero, their energies agreed within 0.13 meV per atom in nine of ten, but about one magnetic run in fifty ended in another state."}, "notes": ["A learned potential took the relaxation's first steps, and DFT finished it. No distortion of lower symmetry was looked for, except any that an order of spins or orbitals brings, so the crystal may be unstable against one.", "The hull is built from a list of measured and predicted phases of these elements, in the same method. Most of those were relaxed by a learned potential and then loosely by DFT, which in a few left the potential's cell as it was.", "In our tests the cohesive energies of 22 transition metals missed by 0.4 eV per atom on average, and a compound carries its elements' errors in proportion.", "The states at the Fermi level are averaged over about 0.1 eV.", "The formation energy is relative to bcc Nb, bcc V and hcp Ru."], "caution": "Some of these results are doubtful; see the notes after them.", "values": {"formation_energy_eV_per_atom": -0.249, "energy_above_hull_meV_per_atom": 61, "cohesive_energy_eV_per_atom": 5.77, "band_gap_eV": 0.0, "states_at_fermi_level_per_eV_per_atom": 0.48, "unenhanced_sommerfeld_coefficient_mJ_per_K2_per_mol_of_atoms": 1.14, "density_g_per_cm3": 8.58, "volume_Å3_per_atom": 14.31, "magnetic_order": "none", "dimensions_of_bonding": 3, "is_polar": false, "nearest_neighbours_Å": {"Nb–V": 2.65, "V–Ru": 2.65}, "neighbours": {"Nb": "8 V at 2.65 Å, 2 Nb at 3.05 Å and 4 Ru at 3.06 Å", "V": "4 Nb at 2.65 Å, 4 Ru at 2.65 Å and 6 V (2 at 3.05 and 4 at 3.06 Å)", "Ru": "8 V at 2.65 Å, 2 Ru at 3.05 Å and 4 Nb at 3.06 Å"}, "lowest_mixture_of_other_formulas": [{"formula": "V3Ru", "space_group": "Immm", "share_of_atoms": 0.667, "formation_energy_eV_per_atom": -0.341, "structure_is_by_analogy": true}, {"formula": "Nb3Ru", "space_group": "P4/mmm", "share_of_atoms": 0.333, "formation_energy_eV_per_atom": -0.247, "structure_is_from": "OQMD"}], "energy_above_that_mixture_meV_per_atom": 61}, "structure": {"cell": {"a": 4.33, "c": 3.054}, "sites": [["Nb", "1a", 0, 0, 0], ["V", "2e", 0, 0.5, 0.5], ["Ru", "1c", 0.5, 0.5, 0]], "relaxed_in": "r²SCAN", "before_relaxation": {"source": "a calculated one from the Alexandria database", "space_group": "P4/mmm", "cell": {"a": 4.365, "c": 3.068}, "sites": [["Nb", "1a", 0, 0, 0], ["V", "2e", 0, 0.5, 0.5], ["Ru", "1c", 0.5, 0.5, 0]]}}, "notes_on_the_results": {"notes": ["Another structure of this formula, one built by analogy with a form of Ta₂NbRu, in space group Fm-3m, lies 1 meV per atom above the crystal, which counts as a tie, and has nearly the same volume.", "No lower state came from starting with parallel or opposed spins."]}, "run_times": {"relaxation_and_ground_state": ["The learned potential PET-OMat, first guess at the structure, which DFT may not use (4 atoms): 8 s on 4 vCPUs (AMD EPYC).", "r²SCAN single point, 9 runs: from 6 s (4 atoms, 144 k-points, spin-polarised) to 23 s (8 atoms, 256 k-points, spin-polarised, light settings) on 4 vCPUs (Intel Xeon), summing to 1.9 min.", "r²SCAN relaxation (4 atoms, 648 k-points, 5 steps): 10 s on 4 vCPUs (Intel Xeon).", "r²SCAN relaxation (4 atoms, 3,630 k-points, 4 steps): 9 s on 16 vCPUs (Intel Xeon).", "r²SCAN single point with band energies (4 atoms, 784 k-points, bands at 333 k-points): 10 s on 4 vCPUs (Intel Xeon).", "Together these used 12 vCPU-minutes."]}}